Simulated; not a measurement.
{"what": "The passage of one Rh atom through graphene with a six-atom hole (one ring).", "series": ["Metals through graphene with a six-atom hole (one ring) (the metal changes)", "Rh through openings in graphene (the opening changes)", "Rh through sheets with a six-atom hole (one ring) (the sheet changes)"], "method": "Plane-wave PAW DFT in our DFT code, with a smooth cutoff about 450 eV, Gaussian smearing of 0.05 eV, a dipole correction and a search for lower electronic states at each minimum and top. Structures, and every value that names no other method, are from r²SCAN+rVV10 on a shifted 2×2 k-mesh, at its own lattice constant. The values of HSE06+rVV10, rev-vdW-DF2, RPBE are single points at those structures, and not their own minima or saddles. HSE06's rVV10 has our DFT code's own fitted damping. RPBE has no dispersion. Each value under energies includes the change that r²SCAN+rVV10 gave on a shifted 4×4 k-mesh. The periodic cell is neutral, with one guest, and the sheet free-standing, with no substrate, metal film or field. Energies are static, with no zero-point or thermal terms, and with collinear spin and no spin–orbit coupling.", "search": "The learned potential PET-MAD-S 1.6 proposed the structures: it dropped the atom on up to ten spots of each face (or of one, where they're alike) and put it at 16 random places in the sheet, all within 3.4 Å of the defect's middle. The minima and tops given here were then relaxed in r²SCAN+rVV10, with every atom free and the cell fixed, the tops by a climbing elastic band. The atom was also dropped into the widest channel in r²SCAN+rVV10 itself. The path is the lowest over all those hops, which may be joined through copies by symmetry. Hops that looked far lower than the highest weren't climbed. No path was tried on which the atom stays behind in place of one of the sheet's, so a lower route may exist.", "lab_check": "The barriers are unchecked, as we found no measured one for a metal's passage through a known opening. Against related measurements, mostly on supported sheets or bulk crystals, r²SCAN+rVV10 missed two of our marks. Taking a top under the free atom's energy plus 0.3 eV as passable, it gave 4 of 5 reported outcomes (3 of them inferred with DFT's help), but not the only one that was blocked, Au at bilayer silica. For K on graphene it gave a binding 46% (0.46 eV) stronger, and a height just over 7% lower, than those on graphite, against marks of 25% and 7%. It met our marks on 6 bond lengths in graphene's holes (1.2% off on average; 4 are EXAFS fits of N-doped carbon powders) and on adatoms' sites and magnetism (5 of 6 right, but not Co's site).", "known_errors": "The search can miss a lower path or minimum. A second one, with other random starts and twice the effort, moved 5 of 58 random cases' barriers by over 0.1 eV: one down by 0.4 eV (53%), and four up by 8 to 14%. Another learned potential led DFT to a barrier over 0.1 eV lower in 2 of 27 (by 4 to 5%), and to such a deeper minimum in 1 of 28 (by 7% of its binding). Cells about twice as large moved 10 barriers by 0.05 eV on average (1.5% of their mean, but 45% of the smallest), and their binding energies by up to 7%, though the cases that depend most on the k-mesh weren't among them. In 4 cases VASP, on the same structures, differed by up to 0.02 eV in the barrier (at most 8%) and up to 0.13 eV in the binding energy (29% of that one).", "definitions": "A minimum counts if the guest has pulled none of the sheet's atoms from its place and lies within 4.2 Å of the defect's axis, or else only where no other was found. A landing is the lowest such one that an atom dropped from that side relaxed into, which can lie within the sheet, or at which the proposed paths stopped at over 0.5 Å from the middle on that side, if the way from there has the same top. A barrier is the path's top over that landing, so it leaves out the energy to get away again afterwards. The binding energy is the free atom's and the empty sheet's, less that of the deepest minimum that counts, which needn't lie on the path. A height is over the sheet's middle plane, as that lies about the atom. The solid metal is fcc Rh.", "empty_sheet": {"cell": "C66", "unstrained_lattice_constant_A": 2.455, "faces_are_alike": true, "widest_straight_channel_radius_to_the_nuclei_A": 2.92, "buckling_A": 0.0, "cell_moment_muB": {"r²SCAN+rVV10": 0.0, "HSE06+rVV10": 0.0, "rev-vdW-DF2": 0.0, "RPBE": 0.0}, "work_function_of_the_upper_face_eV": 4.36, "about": "This is the lowest form that was found from starts near the plain cut. One whose atoms have hopped to other sites could be lower.", "largest_move_as_the_opening_relaxed_A": 0.09}, "free_atom_moment_muB": {"r²SCAN+rVV10": 3.0, "HSE06+rVV10": 3.0, "rev-vdW-DF2": 3.0, "RPBE": 3.0}, "outcome": "From above the atom relaxes as far as it does from below, so no barrier was found on the way in. What holds it back is the depth of its minimum. In r²SCAN+rVV10 the opening holds the atom 5.7 eV more tightly than the perfect sheet does, so getting away costs more than passing.", "energies": {"barrier_from_above_eV": {"r²SCAN+rVV10": 0.0}, "binding_energy_eV": {"r²SCAN+rVV10": 7.12, "HSE06+rVV10": 6.98, "rev-vdW-DF2": 7.91, "RPBE": 7.08}, "deepest_minimum_over_the_solid_metal_eV": {"r²SCAN+rVV10": -1.33}, "deepest_minimum_over_an_adatom_on_the_perfect_sheet_eV": {"r²SCAN+rVV10": -5.73, "HSE06+rVV10": -5.71, "rev-vdW-DF2": -6.14, "RPBE": -6.17}}, "agreement": {"binding_energy": "The 4 functionals span 0.93 eV (13% of r²SCAN+rVV10's value), and agree on the sign."}, "landing_from_above": {"height_A": -0.0, "nearest_neighbours_A": {"C": [1.9, 2.35, 2.35]}, "guest_hirshfeld_moment_muB": 1.09, "guest_bader_charge_e": 0.6, "largest_move_of_a_sheet_atom_A": 0.23, "cell_moment_muB": {"r²SCAN+rVV10": 2.0, "HSE06+rVV10": 2.0, "rev-vdW-DF2": 1.98, "RPBE": 2.0}, "about_the_moments": "On the finer k-mesh r²SCAN+rVV10 gives the cell 2.21 μB, so these moments, and the splitting of any levels, come partly from the coarser one.", "work_function_of_the_upper_face_eV": 4.89}, "structures": {"about": "Cartesian positions in Å, from r²SCAN+rVV10, of the guest and of 24 of the sheet's atoms about its way.", "cell": [[14.728, 0.0, 0.0], [-7.364, 12.755, 0.0], [0.0, 0.0, 14.0]], "empty": ["C -1.22 3.55 0.00", "C 0.00 2.92 0.00", "C 2.46 -2.83 0.00", "C 3.69 -3.55 0.00", "C 2.53 -1.46 0.00", "C 2.53 1.46 0.00", "C 3.68 0.71 0.00", "C 1.22 3.55 0.00", "C 2.46 2.83 0.00", "C 3.68 -0.71 0.00", "C 4.92 -1.42 0.00", "C -3.69 -3.55 0.00", "C -4.92 -1.42 0.00", "C -3.68 0.71 0.00", "C -1.23 -4.97 0.00", "C -2.46 -2.83 0.00", "C -1.22 -3.55 0.00", "C -3.68 -0.71 0.00", "C -2.53 -1.46 0.00", "C -2.53 1.46 0.00", "C -2.46 2.83 0.00", "C 1.23 -4.97 0.00", "C 0.00 -2.92 0.00", "C 1.22 -3.55 0.00"], "landing_from_above": ["Rh 0.00 -0.97 0.00", "C -1.22 3.56 -0.02", "C 0.00 2.94 -0.02", "C 2.43 -2.82 0.01", "C 3.66 -3.53 0.01", "C 2.31 -1.41 0.00", "C 2.50 1.47 -0.01", "C 3.64 0.70 -0.01", "C 1.22 3.56 -0.02", "C 2.45 2.84 -0.01", "C 3.57 -0.74 0.00", "C 4.85 -1.42 0.00", "C -3.66 -3.53 0.01", "C -4.85 -1.42 0.00", "C -3.64 0.70 -0.01", "C -1.22 -4.98 0.02", "C -2.43 -2.82 0.01", "C -1.22 -3.57 0.02", "C -3.58 -0.74 0.00", "C -2.31 -1.41 0.00", "C -2.50 1.47 -0.01", "C -2.45 2.84 -0.01", "C 1.22 -4.99 0.02", "C 0.00 -2.87 0.02", "C 1.22 -3.57 0.02"]}, "run_times": ["relaxation with r²SCAN+rVV10 in our DFT code (2 atoms): 4 s on 8 vCPUs (AMD EPYC).", "starting structures, relaxed by the learned potential PET-MAD-S 1.6 (66 atoms): 50 s on 4 vCPUs (AMD EPYC).", "r²SCAN+rVV10 relaxations in our DFT code, with searches for lower electronic states, 24 runs (66 to 67 atoms): 124 to 724 s each on 16 vCPUs (AMD EPYC).", "a search for resting places and paths, by the learned potential PET-MAD-S 1.6 (67 atoms): 235 s on 8 vCPUs (AMD EPYC).", "single points in our DFT code, with searches for lower electronic states, by r²SCAN+rVV10, rev-vdW-DF2, RPBE, 3 runs (1 to 67 atoms): 60 to 893 s each on 16 vCPUs (AMD EPYC).", "HSE06+rVV10 single point in our DFT code, started from r²SCAN+rVV10's, with searches for lower electronic states, 3 runs (1 to 67 atoms): 14 to 38 s each on one H200.", "r²SCAN+rVV10 relaxation of the solid metal in our DFT code (1 atoms): 10 s on 8 vCPUs (AMD EPYC)."]}